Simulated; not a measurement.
{"formula": "Na2NiPuO6", "space_group": "P2_1/c", "property": "relaxed structure and formation energy", "method": {"name": "r²SCAN+U (U = 2.4 eV on Ni)", "program": "dft", "known_error": "On oxides and halides with a U in our tests, it missed measured formation enthalpies by 0.03 eV per atom and volumes by 1% on average."}, "notes": ["A learned potential took the relaxation's first steps, and DFT finished it. No distortion of lower symmetry was looked for, except any that an order of spins or orbitals brings, so the crystal may be unstable against one.", "The values with spin–orbit coupling rest on a further run, with no atom moved and the spins started along c. All the others leave it out. With Pa to Cm we haven't tested the coupling's effect on the formation energy against measurement, and it can differ much between functionals and between programs.", "The hull is built from a list of measured and predicted phases of these elements, in the same method. Most of those were relaxed by a learned potential and then loosely by DFT, which in a few left the potential's cell as it was.", "The energies of the metals with a U, and of O₂, F₂ and Cl₂, each have a shift that is fitted to measured formation enthalpies.", "The density takes Pu's mass number as 244.", "A label such as O1 counts that element's sites, in the structure's order.", "Through its 9 O, Na shares faces with 1 Ni and 1 Pu, edges with 6 Na, 3 Ni and 3 Pu, and corners with 6 Na. Through its 6 O, Ni shares faces with 2 Na, edges with 6 Na, and corners with 6 Pu. Through its 6 O, Pu shares faces with 2 Na, edges with 6 Na, and corners with 6 Ni.", "The formation energy is relative to bcc Na, Ni's fitted energy, distorted δ-Pu (not its usual form, antiferromagnetic in r²SCAN, unlike the real metal) and O₂'s fitted energy.", "Our list of phases has no other structure of this formula, so none was compared.", "A partly filled 5f shell has several states in r²SCAN, and a calculation can end in one that is up to 0.1 eV per atom above the lowest, with another gap and another ranking of the magnetic orders.", "The moments on plutonium are the spins alone, without the orbital moment, which opposes the spin and is usually as large or larger. The real moments on plutonium, and their order, may be quite different, or they may vanish.", "Plutonium has no stable isotope, so this crystal is radioactive.", "r²SCAN+U can choose the wrong magnetic order, or give one to a crystal that really has none."], "caution": "Some of these results are doubtful; see the notes after them.", "values": {"formation_energy_eV_per_atom": -1.959, "energy_above_hull_meV_per_atom": 77, "band_gap_eV": 0.38, "gap_is_direct": false, "least_direct_gap_eV": 0.46, "density_g_per_cm3": 6.45, "volume_Å3_per_atom": 11.46, "magnetic_order": "ferromagnetic", "kind_of_order_is_decided_in_this_method": false, "net_moment_μB_per_formula_unit": 2.0, "formation_energy_with_spin_orbit_eV_per_atom": -2.022, "band_gap_with_spin_orbit_eV": 0.34, "dimensions_of_bonding": 3, "is_polar": false, "nearest_neighbours_Å": {"Ni–O": 1.89, "Pu–O": 1.9, "Na–O": 2.35}, "neighbours": {"Na": "9 O (8 at 2.35 to 2.73 and 1 at 3.07 Å) [2 more O at 3.17 to 3.25 Å]", "Ni": "6 O (2 at 1.89, 2 at 1.91 and 2 at 2.07 Å) [NiO₆ octahedron]", "Pu": "6 O (2 at 1.90, 2 at 2.03 and 2 at 2.06 Å) [PuO₆ octahedron]", "O1": "1 Ni at 1.91 Å, 1 Pu at 2.06 Å and 3 Na (1 at 2.35, 1 at 2.66 and 1 at 2.67 Å)", "O2": "1 Pu at 1.90 Å, 1 Ni at 2.07 Å and 3 Na (1 at 2.39, 1 at 2.61 and 1 at 2.73 Å)", "O3": "1 Ni at 1.89 Å, 1 Pu at 2.03 Å and 3 Na (1 at 2.36, 1 at 2.47 and 1 at 3.07 Å)"}, "shortest_distances_of_other_pairs_Å": {"Na–Ni": 3.17, "Na–Pu": 3.21, "Na–Na": 3.77, "Ni–Pu": 3.82}, "lowest_mixture_of_other_formulas": [{"formula": "NaNi2O4", "space_group": "P2_1/m", "share_of_atoms": 0.35, "formation_energy_eV_per_atom": -1.155, "structure_is_from": "our own calculations"}, {"formula": "Na2PuO4", "space_group": "Pbam", "share_of_atoms": 0.35, "formation_energy_eV_per_atom": -2.549, "structure_is_by_analogy": true}, {"formula": "Na2Pu2O7", "space_group": "P2_1/m", "share_of_atoms": 0.275, "formation_energy_eV_per_atom": -2.689, "structure_is_by_analogy": true}, {"formula": "O2", "share_of_atoms": 0.025}], "energy_above_that_mixture_meV_per_atom": 77}, "structure": {"cell": {"a": 5.492, "b": 5.464, "c": 9.415, "beta": 125.82}, "sites": [["Na", "4e", 0.2422, 0.0325, 0.7458], ["Ni", "2a", 0, 0, 0], ["Pu", "2d", 0.5, 0, 0.5], ["O", "4e", 0.1609, 0.2212, 0.4591], ["O", "4e", 0.2571, 0.722, 0.4568], ["O", "4e", 0.3195, 0.0232, 0.2412]], "relaxed_in": "r²SCAN+U (U = 2.4 eV on Ni)", "before_relaxation": {"source": "a calculated one from the Alexandria database", "space_group": "P2_1/c", "cell": {"a": 5.546, "b": 5.614, "c": 9.612, "beta": 124.92}, "sites": [["Na", "4e", 0.2408, 0.0347, 0.7486], ["Ni", "2a", 0, 0, 0], ["Pu", "2d", 0.5, 0, 0.5], ["O", "4e", 0.1746, 0.2052, 0.4601], ["O", "4e", 0.2554, 0.716, 0.4581], ["O", "4e", 0.3342, 0.0209, 0.2549]]}}, "notes_on_the_results": {"notes": ["The magnetic order is undecided, since the lowest states are too close to rank with confidence.", "The gap depends on the order: in r²SCAN+U and on the same k-points, another state, with opposed spins and no net moment, has a gap that is 0.18 eV wider.", "Occupations of the d shells' natural orbitals, out of 1 for each spin, with U = 2.4 eV on Ni: Ni, majority 0.99 × 3, 0.97, 0.66 and minority 0.99 × 3, 0.34, 0.21.", "The electrons with a U may settle in several states, and this is the lowest that a search found in this cell.", "The band gap is indirect, from the zone-boundary point k = (0.5, 0, −1) to a point near k = (0.09, 0.01, −0.56). Both edges of the gap belong to the majority spin. The least direct gap within one spin lies at the zone-boundary point k = (0.5, 0, −1). r²SCAN puts the filled 5f levels of plutonium too high and the empty ones too low, so the real gap may be much wider than r²SCAN's, as it was by 1.5 to 2 eV in our tests of three dioxides. Here k is in the reciprocal axes of the conventional cell.", "Spin–orbit coupling changes the gap by at most a third, and on average narrows the direct gaps by under a third of the least one, so the bands are taken not to be inverted by it."]}, "run_times": {"relaxation_and_ground_state": ["The learned potential PET-OMat, first guess at the structure, which DFT may not use (20 atoms): 8 s on 4 vCPUs (AMD EPYC).", "r²SCAN+U single point, 7 runs (20 atoms): from 20 s (90 k-points, light settings) to 86 s (36 k-points, spin-polarised) on 4 vCPUs (Intel Xeon), summing to 5.7 min.", "r²SCAN+U single point, 47 runs (spin-polarised): from 13 s (20 atoms, 90 k-points, light settings) to 7.6 min (40 atoms, 100 k-points) on 16 vCPUs, summing to 72 min.", "r²SCAN+U single point (80 atoms, 24 k-points, spin-polarised, light settings): 6.0 min on 32 vCPUs (Intel Xeon).", "r²SCAN+U search for the lowest filling of the orbitals, 3 runs (20 atoms, 12 k-points, spin-polarised, light settings): 28 s to 1.9 min each on 4 vCPUs (Intel Xeon), summing to 2.9 min.", "r²SCAN+U relaxation, 3 runs (spin-polarised): from 4.2 min (20 atoms, 90 k-points, 7 steps) to 13 min (40 atoms, 100 k-points, 7 steps) on 16 vCPUs, summing to 25 min.", "r²SCAN+U single point with band energies, 4 runs (20 atoms, spin-polarised): from 34 s (60 k-points, bands at 21 k-points) to 86 s (200 k-points, bands at 32 k-points) on 16 vCPUs (Intel Xeon), summing to 4.6 min.", "r²SCAN+U+SOC single point with band energies, 2 runs (20 atoms, 60 k-points): 3.8 min (bands at 21 k-points) and 9.2 min (with a search for the band edges over many further k-points) on 16 vCPUs.", "Together these used 34 vCPU-hours."]}}